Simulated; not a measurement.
{"about": "The threshold displacement energy is the least kinetic energy that one atom of a crystal has to be given for a defect to be left behind. It decides which ions and electrons damage the crystal in plasma etching, ion implantation and electron microscopy, and it depends strongly on the direction of the kick.", "case": "N, bonded to 4 Al, in AlN (wurtzite structure), kicked in one direction (about 3° off [1 0 −1 0], 59° from pointing at a bonded neighbour)", "series": ["Displacing N, bonded to 4 Al, in AlN (wurtzite structure), as the kick's direction (indexed in hexagonal axes) changes", "Displacing an atom X, bonded to 4 A, in crystals AX of the wurtzite structure, with the kick's direction fixed (about 3° off [1 0 −1 0], 59° from pointing at a bonded neighbour), as the crystal changes"], "method": "Born–Oppenheimer molecular dynamics in r²SCAN, in VASP (plane waves to 400 eV, the PAW files Al_GW, N_GW_new, the Γ point alone, no spin, and Gaussian smearing of 0.1 eV), in a cell of 192 atoms at the lattice constants of r²SCAN. One atom of the relaxed crystal is given the kick, and our own velocity Verlet integrator moves the atoms on VASP's forces. Friction on the half of the atoms that lie farthest from the kick stands in for the rest of the crystal. A trajectory ends once every atom is back on a site of its own element, though not necessarily its first one, or once the damage has stopped changing. What is left is then relaxed, and counts as damage if an atom is still out of place and the cell lies over 0.5 eV above the perfect one. The kick is raised in strides of 20%, or more while no atom gets far, and the first stride that leaves damage is halved. Where an atom first went over 1.8 bonds and came back, at under two thirds of the threshold, the kicks 9.5% on either side are tried too.", "limits": "The nuclei are classical and start at rest, with no thermal or zero-point motion, which would blur the threshold. The electrons stay in their lowest state without spin, so excited states and doping play no part. The cell as a whole is neutral, though a vacancy and an interstitial in it can take opposite charges. Damage counts as lasting if it's still there at the end, however small the barrier to its healing, so much of it may not survive at room temperature. A stronger kick doesn't always leave more damage, and a narrow window of damage can be missed between the kicks that were tried, or below them.", "tests_of_the_method": "The cell's size, the friction and the rules for ending a trajectory were tested without DFT, on 180 thresholds in eight classical models of Si, diamond, SiC, GaN, CdTe, quartz and MgO, against longer runs in cells of about 4,000 atoms with no friction, and with the damage relaxed in both. Of the thresholds for any damage, 60% were the same and 86% within 20%, but 8% differed by over a factor of 1.5, and those for a vacancy and an interstitial did about as well. In the same models a search in steps of 9.5% found a lower window of damage in a tenth of the cases, a median 30% lower. The PAW files' errors at short range are from two free atoms' energy in r²SCAN, in VASP at 400 eV, less that with all electrons, in PySCF. Of 24 relaxed vacancy–interstitial pairs that were drawn at random (in Al2O3, AlN, GaAs, Ge, MgO, Si3N4, SiC, SiGe, SiO2), and run for 0.5 ps at about 250 K, 24 lasted. ", "lab_check": "In tetrahedral semiconductors this method passed its check against measurements. It sets r²SCAN's least threshold for a vacancy and an interstitial, over 10 to 16 directions, against one study's least threshold for each atom, as measured by irradiation with electrons: Si in Si, 10.4 against 12.9 eV (−19%, Loferski and Rappaport, Phys. Rev. 111, 432 (1958)); Ge in Ge, 9.52 against 14.5 eV (−34%, Loferski and Rappaport, Phys. Rev. 111, 432 (1958)); C in diamond, 31.1 against 35 eV (−11%, Phys. Rev. B 14, 3690 (1976)); C in SiC (3C), 18 against 21 eV (−14%, Limoge, C. R. Physique 9, 370 (2008)); As in GaAs, 10.4 against 10 eV (+4%, Barry et al., IEEE Trans. Nucl. Sci. 37, 1726 (1990)); P in InP, 10.4 against 8 eV (+30%, Massarani and Bourgoin, Phys. Rev. B 34, 2470 (1986)); Ga in GaN, 23.7 against 19 eV (+25%, IEEE Trans. Nucl. Sci. (2002)). The median error is 19%, against a pass mark of 25%. Of the 13 pairs whose measured values differ by a factor of 1.5 or more, 11 are in the right order, against a mark of 80%, and the error in their log ratios is 32% of those ratios' size, against a mark of 50%. Our rule for an empty site was changed after InP's first results had been seen. That is 7 of the 14 atoms that were planned, and the rest were left out for their cost and their little use in chips. Indium in InP wasn't among them, as its two measurements disagree (3 to 4 eV, and 6.7), but our 10.4 eV is at least 55% over both, and with 6.7 the pairs' order would just miss its mark. Our damage may be among any element and has to last only a picosecond or less, whereas a measurement is put down to one element, and sees only defects that last far longer.", "crystal_in_r²SCAN": {"name": "AlN (wurtzite structure)", "axes_in_which_directions_are_indexed_Å": {"a": [3.103, 0.0, 0.0], "b": [-1.552, 2.687, 0.0], "c": [0.0, 0.0, 4.976]}, "volume_per_atom_Å³": 10.37, "masses_Da": {"Al": 26.98, "N": 14.01}, "shortest_distance_between_the_supercell's_images_Å": 13.6, "the_struck_atom's_bonds_Å": {"Al": [1.89, 1.89, 1.89, 1.9]}, "the_struck_atom's_Bader_charge": -2.4, "mean_Bader_charges": {"Al": 2.4, "N": -2.4}}, "direction": {"name": "about 3° off [1 0 −1 0], 59° from pointing at a bonded neighbour", "unit_vector": [0.848, 0.528, 0.04], "atoms_near_its_line": [{"element": "Al", "ahead_Å": 0.87, "aside_Å": 1.68}, {"element": "Al", "ahead_Å": 0.97, "aside_Å": 1.62}, {"element": "N", "ahead_Å": 2.63, "aside_Å": 1.64}, {"element": "N", "ahead_Å": 2.74, "aside_Å": 1.47}, {"element": "Al", "ahead_Å": 3.6, "aside_Å": 0.46}]}, "threshold_displacement_energy_in_r²SCAN": {"for_any_lasting_damage": {"eV": 15.0, "between_eV": [14.3, 15.7]}, "for_a_vacancy_and_an_interstitial": {"eV": 15.0, "between_eV": [14.3, 15.7]}, "about": "Each is the middle of the two kicks that it lies between. The second needs an empty site: one that is left over when as many sites as possible are each given an atom of their own, within 0.8 of their shortest bond, or 0.65 for an atom of another element that has a nearer site. The second is usually sought up to three times the first, or 153 eV. The first also counts switched bonds and swapped atoms, if they cost over 0.5 eV. Either counts damage among any of the crystal's elements, and not only the struck one."}, "kicks_tried_in_r²SCAN": [{"kick_eV": 11.9, "outcome": "no damage: the crystal healed", "farthest_move_of_the_struck_atom_Å": 1.71, "most_kinetic_energy_of_another_atom_eV": 1.1, "fs": 72, "steps": 41, "drift_in_energy_as_percent_of_the_kick": 1.0}, {"kick_eV": 14.3, "outcome": "no damage: the crystal healed", "farthest_move_of_the_struck_atom_Å": 2.28, "most_kinetic_energy_of_another_atom_eV": 2.0, "fs": 148, "steps": 69, "drift_in_energy_as_percent_of_the_kick": 2.8}, {"kick_eV": 15.7, "outcome": "damage (empty sites: 1 N; atoms between sites or sharing one: 2 N)", "farthest_move_of_the_struck_atom_Å": 3.16, "most_kinetic_energy_of_another_atom_eV": 0.8, "stored_energy_eV": 9.44, "fs": 261, "steps": 99, "drift_in_energy_as_percent_of_the_kick": 2.3}, {"kick_eV": 17.2, "outcome": "damage (empty sites: 1 N; atoms between sites or sharing one: 2 N)", "farthest_move_of_the_struck_atom_Å": 3.55, "most_kinetic_energy_of_another_atom_eV": 1.3, "stored_energy_eV": 8.87, "fs": 430, "steps": 145, "drift_in_energy_as_percent_of_the_kick": 3.2}], "course_of_the_weakest_damaging_kick_in_r²SCAN": {"kick_eV": 15.7, "columns": ["fs", "the struck atom's distance from its site, Å", "its kinetic energy, eV", "the cell's potential energy, eV"], "rows": [[2.29, 0.33, 14.72, 0.99], [3.83, 0.55, 13.39, 2.32], [5.39, 0.75, 11.87, 3.78], [7.88, 1.06, 9.62, 5.8], [11.59, 1.44, 6.48, 8.45], [17.26, 1.87, 2.97, 11.24], [27.25, 2.4, 1.34, 12.44], [39.06, 2.57, 0.32, 13.24], [58.83, 2.49, 1.5, 11.44], [88.91, 2.79, 0.27, 12.08], [132.01, 3.06, 0.11, 12.14], [196.1, 2.99, 0.02, 12.15]], "highest_potential_energy": {"eV": 13.58, "as_percent_of_the_kick": 86, "fs": 42.3, "the_struck_atom's_distance_from_its_site_Å": 2.57}, "most_kinetic_energy_of_another_atom": {"element": "N", "eV": 0.84, "fs": 113.2}, "closest_approaches_Å": {"Al–Al": 2.68, "Al–N": 1.57, "N–N": 1.41}, "error_of_the_PAW_files_for_two_free_atoms_that_close_as_percent_of_the_kick": {"Al–N": 0.1, "N–N": 0.2}}, "what_it_leaves_in_r²SCAN": {"kick_eV": 15.7, "the_struck_atom_ends": "sharing a site of N with an atom of N, 2.9 Å from its start", "empty_sites": [{"element": "N", "from_the_struck_atom's_site_Å": 0.0}], "atoms_out_of_place": 2, "those_atoms": [{"atom": "the struck N (number 2)", "moved_Å": 2.88, "nearest_site": "N", "from_that_site_Å": 0.97, "from_the_nearest_empty_site_or_its_periodic_image_Å": 2.88, "shares_that_site_with_number": 22, "neighbours_Å": [["N", 1.5], ["Al", 1.75], ["Al", 1.82], ["Al", 2.06]]}, {"atom": "another N (number 22)", "moved_Å": 0.6, "nearest_site": "N", "from_that_site_Å": 0.6, "from_the_nearest_empty_site_or_its_periodic_image_Å": 3.27, "shares_that_site_with_number": 2, "neighbours_Å": [["N", 1.5], ["Al", 1.82], ["Al", 1.82], ["Al", 1.92]]}], "atoms_that_took_a_like_atom's_site": 0, "stored_energy_eV": 9.44, "stored_as_percent_of_the_kick": 60}, "energies_by_method": {"about": "Single points in VASP, without spin, on the r²SCAN structures from the kick of 15.7 eV, each less the perfect cell's energy in the same method. They show how far the methods agree on the energies behind the threshold, and aren't thresholds themselves.", "potential_energy_of_its_highest_frame": {"r²SCAN": {"eV": 13.58}, "PBEsol": {"eV": 12.57, "percent_over_r²SCAN": -7.4}, "RPBE": {"eV": 12.9, "percent_over_r²SCAN": -5.0}, "HSE06": {"eV": 13.43, "percent_over_r²SCAN": -1.1}, "with_other_settings": {"r²SCAN on four k-points": {"eV": 13.59, "percent_over_r²SCAN": 0.1}, "r²SCAN at 900 eV, with the PAW files Al_GW, N_h_GW": {"eV": 13.59, "percent_over_r²SCAN": 0.1}}, "the_methods_agree_on_its_sign": true}, "energy_stored_in_the_relaxed_damage": {"r²SCAN": {"eV": 9.44}, "PBEsol": {"eV": 8.67, "percent_over_r²SCAN": -8.1}, "RPBE": {"eV": 9.01, "percent_over_r²SCAN": -4.5}, "HSE06": {"eV": 9.17, "percent_over_r²SCAN": -2.8}, "with_other_settings": {"r²SCAN on four k-points": {"eV": 9.45, "percent_over_r²SCAN": 0.2}, "r²SCAN at 900 eV, with the PAW files Al_GW, N_h_GW": {"eV": 9.46, "percent_over_r²SCAN": 0.2}}, "the_methods_agree_on_its_sign": true}, "spin": "In r²SCAN, a start from parallel moments on the atoms around the damage finds no lower state with spin."}, "projectiles_from_r²SCAN's_threshold_for_any_damage": {"about": "The least energy with which each could hand a free atom of this element 15.0 eV, in one head-on collision. These aren't a real ion's thresholds: it loses energy on its way in and pushes on several atoms at once, but in a compound can hand on more by way of another element's atom.", "ions_eV": {"H": 59.9, "He": 21.7, "B": 15.3, "F": 15.4, "Ar": 19.5, "As": 28.3, "Xe": 43.1}, "electron_keV": 88.1}, "further_tests": ["In one r²SCAN trajectory at about 260 K, the relaxed damage from the kick of 15.7 eV was still there after 0.5 ps."], "structures": {"about": "Lengths are in Å, positions are Cartesian, and atoms are counted from 0.", "primitive_cell": {"symbols": ["Al", "Al", "N", "N"], "cell": [[3.1032, 0.0, 0.0], [-1.5516, 2.6875, 0.0], [0.0, 0.0, 4.9755]], "positions": [[0.0, 1.7916, 4.9638], [1.5516, 0.8958, 2.4761], [0.0, 1.7916, 1.8864], [1.5516, 0.8958, 4.3742]]}, "struck_atom_of_the_primitive_cell": 2, "supercell_in_primitive_vectors": [[3, 3, -2], [-3, -3, -2], [1, 5, 0]], "struck_atom_of_the_supercell": {"number": 2, "starts_at": [-3.103, -3.583, -8.065]}, "supercell_after_the_kick_of_15.7_eV": {"symbols": ["Al", "Al", "N", "N", "Al", "Al", "N", "N", "Al", "Al", "N", "N", "Al", "Al", "N", "N", "Al", "Al", "N", "N", "Al", "Al", "N", "N", "Al", "Al", "N", "N", "Al", "Al", "N", "N", "Al", "Al", "N", "N", "Al", "Al", "N", "N", "Al", "Al", "N", "N", "Al", "Al", "N", "N", "Al", "Al", "N", "N", "Al", "Al", "N", "N", "Al", "Al", "N", "N", "Al", "Al", "N", "N", "Al", "Al", "N", "N", "Al", "Al", "N", "N", "Al", "Al", "N", "N", "Al", "Al", "N", "N", "Al", "Al", "N", "N", "Al", "Al", "N", "N", "Al", "Al", "N", "N", "Al", "Al", "N", "N", "Al", "Al", "N", "N", "Al", "Al", "N", "N", "Al", "Al", "N", "N", "Al", "Al", "N", "N", "Al", "Al", "N", "N", "Al", "Al", "N", "N", "Al", "Al", "N", "N", "Al", "Al", "N", "N", "Al", "Al", "N", "N", "Al", "Al", "N", "N", "Al", "Al", "N", "N", "Al", "Al", "N", "N", "Al", "Al", "N", "N", "Al", "Al", "N", "N", "Al", "Al", "N", "N", "Al", "Al", "N", "N", "Al", "Al", "N", "N", "Al", "Al", "N", "N", "Al", "Al", "N", "N", "Al", "Al", "N", "N", "Al", "Al", "N", "N", "Al", "Al", "N", "N", "Al", "Al", "N", "N", "Al", "Al", "N", "N"], "cell": [[4.6548, 8.0624, -9.9511], [-4.6548, -8.0624, -9.9511], [-4.6548, 13.4373, 0.0]], "positions": [[-3.12, -3.58, -4.97], [-1.49, -4.43, -7.46], [-1.38, -1.42, -7.27], [-1.55, -4.46, -5.58], [-4.71, -0.88, -4.95], [-3.17, -1.7, -7.4], [-4.74, -0.9, -8.06], [-3.24, -1.82, -5.51], [-6.21, 1.8, -4.99], [-4.67, 0.92, -7.48], [-6.23, 1.8, -8.06], [-4.67, 0.9, -5.58], [-7.76, 4.48, -4.99], [-6.22, 3.6, -7.48], [-7.76, 4.49, -8.07], [-6.21, 3.59, -5.58], [-1.6, -0.84, -10.09], [0.0, -1.79, -12.45], [-1.56, -0.89, -13.04], [-0.02, -1.78, -10.54], [-1.51, -0.97, -5.26], [0.28, -1.99, -7.31], [-1.95, -0.53, -8.33], [0.18, -1.9, -5.42], [-1.55, -0.9, -0.04], [-0.01, -1.79, -2.56], [-1.54, -0.91, -3.19], [0.0, -1.79, -0.63], [-3.12, 1.82, -9.97], [-1.56, 0.93, -12.49], [-3.12, 1.8, -13.06], [-1.57, 0.96, -10.62], [-3.11, 1.79, -4.99], [-1.61, 1.04, -7.5], [-3.18, 1.91, -8.08], [-1.57, 0.92, -5.61], [-3.09, 1.79, -0.03], [-1.55, 0.86, -2.55], [-3.11, 1.79, -3.09], [-1.55, 0.89, -0.63], [-4.66, 4.48, -4.98], [-3.13, 3.65, -7.46], [-4.68, 4.52, -8.06], [-3.11, 3.6, -5.57], [-4.65, 4.48, -0.02], [-3.1, 3.58, -2.5], [-4.66, 4.48, -3.08], [-3.1, 3.58, -0.61], [-6.21, 7.17, -4.99], [-4.66, 6.3, -7.47], [-6.22, 7.21, -8.05], [-4.66, 6.28, -5.57], [-0.01, 1.8, -9.97], [1.55, 0.9, -12.45], [0.01, 1.8, -13.06], [1.54, 0.89, -10.55], [-0.01, 1.77, -4.99], [1.53, 0.88, -7.46], [0.0, 1.8, -8.07], [1.55, 0.88, -5.56], [0.0, 1.78, -0.03], [1.56, 0.9, -2.49], [0.0, 1.78, -3.09], [1.56, 0.91, -0.59], [0.01, 1.79, 4.95], [1.56, 0.9, 2.47], [0.01, 1.8, 1.87], [1.56, 0.9, 4.37], [-1.55, 4.48, -9.96], [0.0, 3.59, -12.44], [-1.54, 4.48, -13.05], [0.0, 3.59, -10.55], [-1.55, 4.47, -4.99], [0.01, 3.59, -7.48], [-1.55, 4.48, -8.06], [0.0, 3.57, -5.58], [-1.56, 4.49, -0.02], [-0.01, 3.57, -2.51], [-1.55, 4.47, -3.09], [0.0, 3.58, -0.6], [-3.1, 7.17, -9.96], [-1.56, 6.27, -12.44], [-3.11, 7.17, -13.03], [-1.55, 6.27, -10.55], [-3.08, 7.14, -4.97], [-1.53, 6.25, -7.48], [-3.08, 7.13, -8.07], [-1.54, 6.25, -5.58], [-3.11, 7.16, 0.0], [-1.55, 6.26, -2.5], [-3.1, 7.15, -3.08], [-1.56, 6.27, -0.6], [-4.63, 9.86, -9.95], [-3.1, 8.96, -12.45], [-4.66, 9.86, -13.04], [-3.09, 8.96, -10.56], [-4.61, 9.79, -4.91], [-3.03, 8.88, -7.46], [-4.55, 9.75, -8.08], [-3.06, 8.91, -5.57], [-4.66, 9.86, -0.02], [-3.09, 8.94, -2.48], [-4.65, 9.81, -3.04], [-3.1, 8.95, -0.59], [1.55, 4.49, -9.97], [3.1, 3.57, -12.43], [1.55, 4.46, -13.03], [3.1, 3.57, -10.54], [1.55, 4.47, -5.0], [3.1, 3.58, -7.48], [1.55, 4.49, -8.07], [3.1, 3.58, -5.58], [1.54, 4.49, -0.09], [3.11, 3.59, -2.5], [1.55, 4.47, -3.1], [3.11, 3.6, -0.58], [0.01, 7.16, -9.98], [1.57, 6.28, -12.51], [-0.02, 7.18, -13.02], [1.56, 6.27, -10.58], [0.0, 7.16, -5.0], [1.56, 6.27, -7.48], [0.01, 7.16, -8.08], [1.56, 6.27, -5.58], [-0.01, 7.17, 0.0], [1.53, 6.27, -2.54], [-0.01, 7.17, -3.1], [1.51, 6.25, -0.65], [-1.54, 9.85, -9.96], [0.0, 8.96, -12.45], [-1.56, 9.86, -13.04], [0.0, 8.96, -10.55], [-1.53, 9.84, -4.98], [0.03, 8.95, -7.48], [-1.52, 9.85, -8.06], [0.01, 8.95, -5.59], [-1.55, 9.85, 0.0], [0.0, 8.96, -2.5], [-1.55, 9.85, -3.08], [0.0, 8.96, -0.6], [-3.11, 12.54, -9.95], [-1.56, 11.65, -12.45], [-3.11, 12.54, -13.04], [-1.56, 11.64, -10.55], [-3.03, 12.53, -4.92], [-1.49, 11.64, -7.46], [-3.05, 12.52, -8.05], [-1.5, 11.63, -5.57], [-3.11, 12.54, -0.03], [-1.53, 11.64, -2.48], [-3.07, 12.55, -3.04], [-1.54, 11.64, -0.59], [3.11, 7.16, -4.99], [4.66, 6.27, -7.48], [3.11, 7.17, -8.08], [4.66, 6.27, -5.58], [1.55, 9.86, -5.0], [3.11, 8.95, -7.48], [1.57, 9.85, -8.08], [3.11, 8.96, -5.58], [0.03, 12.54, -4.98], [1.57, 11.64, -7.48], [0.03, 12.54, -8.07], [1.57, 11.64, -5.59], [0.0, 12.56, 0.0], [1.56, 11.65, -2.5], [0.01, 12.55, -3.08], [1.54, 11.67, -0.61], [-1.56, 15.22, -9.95], [0.0, 14.33, -12.44], [-1.56, 15.22, -13.04], [-0.01, 14.33, -10.55], [-1.56, 15.23, -4.98], [-0.02, 14.33, -7.47], [-1.57, 15.22, -8.06], [-0.01, 14.33, -5.57], [-1.55, 15.24, 0.0], [0.0, 14.34, -2.49], [-1.55, 15.24, -3.08], [-0.01, 14.35, -0.6], [3.11, 12.55, -4.99], [4.64, 11.64, -7.48], [3.11, 12.55, -8.07], [4.66, 11.64, -5.6], [1.53, 15.24, -4.98], [3.06, 14.34, -7.46], [1.52, 15.23, -8.06], [3.06, 14.33, -5.57], [0.0, 17.92, -4.99], [1.54, 17.02, -7.47], [-0.01, 17.92, -8.07], [1.54, 17.02, -5.57]]}}, "run_times": ["r²SCAN relaxation of the crystal's own cell in VASP (4 atoms): 152 s on 16 vCPUs (AMD EPYC).", "r²SCAN relaxation in VASP (192 atoms): 299 s on 32 vCPUs (Intel Xeon).", "a leg of a r²SCAN trajectory in VASP, 9 runs (192 atoms): 340 to 3,880 s each on 32 vCPUs (AMD EPYC, Intel Xeon).", "r²SCAN relaxation after a trajectory, in VASP, 2 runs (192 atoms): 698 to 1,252 s each on 32 vCPUs (Intel Xeon).", "single points in VASP (r²SCAN, PBEsol, RPBE), 3 runs (192 atoms): 189 to 276 s each on 32 vCPUs (AMD EPYC, Intel Xeon).", "single point in VASP (r²SCAN), 7 runs (192 atoms): 182 to 407 s each on 32 vCPUs (AMD EPYC, Intel Xeon).", "single points in VASP (r²SCAN, HSE06), 3 runs (192 atoms): 705 to 785 s each on 32 vCPUs (AMD EPYC, Intel Xeon).", "r²SCAN single point in VASP, with Bader's charges by critic2 (192 atoms): 220 s on 32 vCPUs (AMD EPYC)."]}